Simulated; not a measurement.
{"formula": "Ti6In2O", "space_group": "C2/m", "property": "surface energy and work function", "of": {"face": "(1 0 0)", "termination": "TiIn, with 2 Ti at 0.97 Å beneath it as cut"}, "method": {"name": "r²SCAN on a slab", "program": "dft", "known_error": "In our r²SCAN tests on four faces of Fe and Ni, work functions were 0.25 to 1.0 eV too low, and Fe's mean surface energy matched measurement; other magnets' are untested."}, "notes": ["The slab was started in the crystal's magnetic order, and no other was tried at the face.", "The surface stress is rough: in our test on one face of a metal, it went from 0.8 to 1.9 N/m with the mesh and the thickness.", "The moments are sizes, for each element's outermost atoms, however deep those lie. Each is within a sphere whose radius is about 0.4 of its atom's shortest bond, so a change in that bond at the face changes the value by that alone.", "The cut breaks 28.5 Ti–In (2.92 to 3.02 Å) and 14.2 Ti–Ti (3.04 Å) bonds per nm², for the two new faces together.", "The slab is bare and stoichiometric. A learned potential (PET-OMat) chose its cut and starting positions, from which r²SCAN relaxed it. A reconstruction may have been missed, and no other thickness was tried.", "The remaining notes are on the crystal's structure and ground state.", "r²SCAN can give a metal moments that are too large, or that the real one lacks, and can choose the wrong order."], "structure": {"cell": {"a": 10.444, "b": 5.845, "c": 4.804, "beta": 90.88}, "sites": [["Ti", "4i", 0.1685, 0, 0.2482], ["Ti", "8j", 0.0764, 0.2495, 0.7352], ["In", "4i", 0.3293, 0, 0.756], ["O", "2a", 0, 0, 0]], "relaxed_in": "r²SCAN", "starting_structure": "a calculated one from the Open Quantum Materials Database", "slab": {"atoms": 18, "thickness_A": 10.4, "surface_cell": {"a": 4.8, "b": 5.85, "gamma": 90.0}}}, "values": {"surface_energy_J_per_m2": 1.68, "work_function_eV": 4.31, "tensile_surface_stress_averaged_over_directions_N_per_m": 1.1, "outer_atoms_move_out_from_slab_middle_A": {"Ti": -0.09, "In": 0.02}, "moment_within_spheres_of_topmost_atoms_μB": {"Ti": 0.12}, "their_moment_within_spheres_in_the_crystal_μB": {"Ti": 0.24}}, "ground_state": {"method": "r²SCAN", "program": "dft", "energy_above_hull_meV_per_atom": 0, "magnetic_order": "antiferromagnetic"}, "run_times": {"this_property": ["The learned potential PET-OMat, first guess at the structure, which DFT may not use (9 atoms): 7 s on 4 vCPUs (Intel Xeon).", "The learned potential PET-OMat, screening and relaxations of candidate slabs, 3 runs (at most 96 atoms): from 56 s (1 face) to 2.9 min (14 faces) on 16 vCPUs (AMD EPYC), summing to 5.0 min.", "r²SCAN relaxation in a fixed cell (18 atoms, 56 k-points, spin-polarised, cell with vacuum, 5 steps): 3.1 min on 4 vCPUs (AMD EPYC 9R45).", "r²SCAN relaxation in a fixed cell (27 atoms, 56 k-points, spin-polarised, cell with vacuum, 5 steps): 5.0 min on 16 vCPUs (Intel Xeon 6975P-C).", "r²SCAN relaxation in a fixed cell, 2 runs (spin-polarised, cell with vacuum): 10 s (27 atoms, 49 k-points, 5 steps) and 39 s (54 atoms, 28 k-points, 7 steps) on one H100 GPU.", "r²SCAN single point (18 atoms, 120 k-points, spin-polarised, cell with vacuum): 4.8 min on 4 vCPUs (AMD EPYC 9R45).", "r²SCAN single point, 5 runs (spin-polarised): from 99 s (9 atoms, 1,400 k-points) to 7.8 min (54 atoms, 60 k-points, cell with vacuum) on 16 vCPUs, summing to 18 min.", "r²SCAN single point, 2 runs (spin-polarised): 8 s (9 atoms, 1,560 k-points) and 14 s (27 atoms, 120 k-points, cell with vacuum) on one H100 GPU.", "Together these used 8.1 vCPU-hours and 71 s of an H100.", "These runs were for 4 cuts of its faces together."]}}